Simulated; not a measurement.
{"formula": "LaY2Au6", "space_group": "Immm", "property": "plasma frequency and Fermi velocity", "method": {"name": "r²SCAN", "program": "The DFT code and BoltzTraP2 26.3.1", "known_error": "In our tests on 28 metals, its plasma frequencies missed the measured ones by 13% in the median and were mostly too high, most of all in the magnets Fe and FeSn, at 1.7 and 2.6 times the measured."}, "notes": ["BoltzTraP2 interpolated the bands from 1151 irreducible k-points. The sums over the Fermi surface are at 300 K, without spin–orbit coupling. The plasma frequency is Drude's, unscreened. All electrons are taken to have one mean free path λ, which isn't calculated. Correlations that make electrons heavier are left out."], "values": {"plasma_frequency_eV": 3.84, "rms_fermi_velocity_1e5_m_per_s": 5.18, "resistivity_times_mean_free_path_1e-16_ohm_m2": 18.7, "lowest_plasma_frequency_eV": 3.19, "highest_plasma_frequency_eV": 4.46, "resistivity_times_mean_free_path_along_best_axis_1e-16_ohm_m2": 14.5, "resistivity_times_mean_free_path_along_worst_axis_1e-16_ohm_m2": 26.2}, "structure": {"cell": {"a": 3.766, "b": 7.542, "c": 14.599}, "sites": [["La", "2a", 0, 0, 0], ["Y", "4j", 0.5, 0, 0.3588], ["Au", "4h", 0, 0.1824, 0.5], ["Au", "8l", 0, 0.3079, 0.3213]], "relaxed_in": "r²SCAN", "starting_structure": "a calculated one from the Alexandria database"}, "ground_state": {"method": "r²SCAN", "program": "dft", "energy_above_hull_meV_per_atom": 84, "magnetic_order": "none"}, "notes_on_the_results": {"notes": ["The plasma frequency is 4.46 eV along a, 3.76 along b and 3.19 along c, with a root mean square of 3.84. On their own k-mesh, these sums have 0.48 states per eV and atom at the Fermi level.", "The resistivity times λ is 14.5 × 10⁻¹⁶ Ω m² along a, 18.8 along b and 26.2 along c, with a harmonic mean of 18.7."]}, "run_times": {"this_property": ["r²SCAN single point with band energies, 8 runs (9 atoms, 288 k-points): from 14 s (bands at 77 k-points) to 68 s (bands at 320 k-points) on 16 vCPUs (Intel Xeon), summing to 4.0 min.", "BoltzTraP2, band interpolation and Boltzmann transport, 4 runs (9 atoms, 7 bands): from 4 s (77 irreducible k-points) to 9 s (1,151 irreducible k-points) on 4 vCPUs, summing to 24 s.", "Together these used 66 vCPU-minutes."]}}